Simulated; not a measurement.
{"formula": "LiGeBO4", "space_group": "I-4", "property": "point defect", "of": {"defect": "B vacancy"}, "method": {"name": "r²SCAN supercell at one k-point, searched from several starting structures in PBEsol, corrected for its size, and set against HSE06's band edges", "program": "VASP 6.6.1, with our DFT code for the band edges and the permittivity, and pydefect 0.10.1 for the correction", "known_error": "This sort of defect wasn't checked systematically, but donors' levels deeper than 0.1 eV were 0.4 eV from measured ones on average, and anion vacancies' 0.6 eV, and localised holes were up to 0.8 eV too deep; formation energies were 0.5 eV off for Schottky and Frenkel pairs, nearly all in halides, and a like calculation of neutral oxygen vacancies was 0.8 eV off."}, "notes": ["Charges from +3 to −3 were calculated, in a supercell of 91 atoms whose images lie 10.1 Å apart. There, at one mean-value k-point, away from Γ, VASP relaxed 44 defect structures with PBEsol, and then, with r²SCAN, the best at each charge that the defect held. A relaxation stops, often at its first step in the second functional, once it is predicted to gain under 4 meV more in the first or 8 meV in the second, and that gain is counted. One that runs out of steps may have up to 50 meV left. The size correction (after Kumagai and Oba) uses a static permittivity of 6.0 to 6.9 by axis.", "The remaining notes are on the crystal's structure and ground state.", "The gap in r²SCAN is typically 20 to 30% too narrow, by our tests."], "caution": "Some of these results are doubtful; see the notes after them.", "structure": {"cell": {"a": 4.496, "c": 6.909}, "sites": [["Li", "2a", 0, 0, 0], ["Ge", "2b", 0, 0, 0.5], ["B", "2c", 0, 0.5, 0.25], ["O", "8g", 0.1706, 0.287, 0.3679]], "relaxed_in": "r²SCAN", "starting_structure": "a measured one from the Crystallography Open Database"}, "values": {"host_band_gap_eV": 6.79, "stable_charges": [3, 1, 0, -1, -2, -3], "further_charges_may_be_stable": true, "transition_levels": [{"charges": "+3/+1", "above_valence_band_eV": 0.31, "below_conduction_band_eV": 6.47}, {"charges": "+1/0", "above_valence_band_eV": 2.36, "below_conduction_band_eV": 4.42}, {"charges": "0/-1", "above_valence_band_eV": 2.75, "below_conduction_band_eV": 4.03}, {"charges": "-1/-2", "above_valence_band_eV": null, "below_conduction_band_eV": null}, {"charges": "-2/-3", "above_valence_band_eV": 4.32, "below_conduction_band_eV": 2.46, "kind": "hole localised at the defect"}], "formation_energy_with_fermi_level_at_valence_band_top_eV": {"+3": 2.98, "+2": 3.31, "+1": 3.6, "0": 5.96, "-1": 8.71, "-2": 11.51, "-3": 15.83}, "formation_energy_with_fermi_level_in_mid_gap_eV": 4.72, "growth_for_these_energies": {"favours_the_defect": "most", "chemical_potentials_from_elements_at_0_K_eV": {"B": -5.05}, "in_equilibrium_with": ["O₂ gas at 1000 K and 1 bar", "solid Li₂GeO₃ from the Materials Project", "solid Li₄Ge₅O₁₂ from the Materials Project"]}, "opposite_growth": {"chemical_potentials_from_elements_at_0_K_eV": {"B": -2.41}, "in_equilibrium_with": ["elemental Ge", "solid Li₃B₇O₁₂ from the Materials Project"], "adds_to_formation_energy_eV": 2.64}, "unpaired_electrons": {"+3": 0, "+1": 0, "0": 1, "-1": null, "-2": 1, "-3": 0}, "capture_of_a_carrier": {"charge_before": 0, "captures": "electron", "zero_phonon_line_eV": 4.03, "relaxation_energy_eV": 1.96, "mean_phonon_energy_meV": 59, "huang_rhys_factor": null, "classical_barrier_to_nonradiative_capture_eV": 0.55, "emission_peak_if_radiative_eV": 2.07, "emission_width_at_300_K_eV": 0.89}}, "ground_state": {"method": "r²SCAN", "program": "our DFT code", "energy_above_hull_meV_per_atom": 0, "magnetic_order": "none"}, "notes_on_the_results": {"notes": ["Aligned by the mean electrostatic potential, HSE06's valence-band top lies 0.88 eV below r²SCAN's, and its conduction-band bottom 0.38 eV above r²SCAN's, whose gap is 5.52 eV with the supercell's settings. Unless it is said below, a deep level stays put while those edges move, so its depth changes by that edge's shift.", "The level (+3/+1) takes more than one electron at once, but there the charge +2 lies 0.02 eV higher, so near that a negative U isn't shown. The level (−1/−2) isn't settled, since if the localised hole comes out too deep, it comes out too near the valence band. The crossing (−1/−3) doesn't depend on that, and lies 3.56 eV above the valence-band top. At the level (−2/−3) the hole is localised on a single O (one with 1 Ge and 2 Li neighbours). Its energy is taken from the orbital that it empties, in the distorted cell with that orbital filled, since r²SCAN would spread it out, and moves with the valence-band top from r²SCAN to HSE06.", "At a charge of −3, its 4 nearest O (at first 1.47 Å away) move about 0.35 Å outwards. At a charge of −1, its 4 nearest O (at first 1.47 Å away) move by up to 0.3 Å outwards and 0.2 Å inwards, and two O have formed a bond of 1.49 Å. At a charge of 0, with one unpaired electron and 92% of the atoms' spin on two O, its 4 nearest O (at first 1.47 Å away) move by under 0.05 Å on average, and two O have formed a bond of 1.47 Å. At a charge of +1, its 4 nearest O (at first 1.47 Å away) move about 0.05 Å inwards, and 4 atoms have between them formed 2 O–O bonds of 1.47 Å. At a charge of +3, one O atom nearby moves 1.2 Å towards the site, and then has 2 O at 1.38 to 1.45 Å, while one other O atom moves 1.1 Å towards the site, and 4 atoms have between them formed 3 O–O bonds of 1.38 to 1.45 Å. At a charge of −2 the defect has the localised hole. 75% of its orbital is on one O, with 9% on another O nearby. The first O's bond to Ge, of 1.70 Å, lengthens by 0.08 Å, and its 2 bonds to Li, of 1.83 to 1.93 Å, lengthen by between 0.13 and 0.27 Å.", "At a charge of 0 the defect can capture an electron from the conduction-band bottom, which frees 4.03 eV. The atoms then move, by 12.0 amu^½ Å in mass-weighted distance, and give 1.96 eV to phonons, so the emission peaks at 2.07 eV. Of that relaxation, 0.42 eV is the correction for the cell's size, mostly for the ions' polarisation beyond it. The motion and its forces are only those within the cell. By the forces that set off that motion, the phonons' mean energy is 59 meV, and so the Huang–Rhys factor is 33. That makes the band 0.80 eV wide at half its height in the cold, and 0.89 eV at 300 K. The two states' parabolas cross 0.55 eV up, which is the classical barrier to capture without light. Any error in HSE06's gap passes into these energies. Stiff modes rule the phonons' mean energy, and far softer ones the atoms' motion, so that Huang–Rhys factor can't be trusted. The electron is taken from its band's edge, though by this method it first traps itself in this crystal, by 0.52 eV, which would lower the zero-phonon line by as much. In our tests in GaN, this method's emission peaks were 0.15 to 0.9 eV too low.", "At a charge of −1 or above, the vacancy's holes can bond the anions around it in many ways. So further starting structures brought those anions together, or moved one towards the empty site. The most promising new structures, if any, were also relaxed in r²SCAN, and count where it finds them clearly lower. A still lower one isn't ruled out. The spin isn't settled, since with two unpaired electrons the charge of −1 lies only about 0.13 eV higher than with none.", "With the Fermi level at the valence-band top, Ge on B's site and a distant vacancy of Ge together cost 3.5 eV less, so there this vacancy may turn into such a pair. By this method a hole also traps itself in the perfect crystal, by 1.03 eV, so no more than the rest of its depth binds it to the defect.", "These numbers aren't settled, and are only for information. Counted from the valence-band top, the runs put the level (−1/−2) at 2.79 eV.", "O₂ is taken as no richer than at 1000 K and 1 bar, and all else is at 0 K. With the Fermi level less than 1.51 eV below the conduction-band bottom its energy is below zero, so it would form until it had pushed the Fermi level back.", "The size correction reaches 3.1 eV, so the energy at a charge of +3 and −3 is less sure. The level (+3/+1) lies inside r²SCAN's own valence band, and would leave the gap if it moved with that edge to HSE06's. The charge −2 may not be stable, since its hole moves with a band edge that may lie far beyond HSE06's. By this method, the last hole at a charge of +3 is bound hardly more deeply, if at all, than one that traps itself in the perfect crystal, which gains 1.03 eV with its self-interaction avoided. So it may belong or pass to the host, and that charge may not be stable. The charge −1 is stable by only 0.02 eV, which is within this method's error, so it may not be stable at all. Each charge's spin was chosen at a k-point that splits degenerate levels, and in PBEsol unless another came close there, so a higher one may be the true one. Only the nearest neighbours are listed, so longer bonds may be left out. HSE06 often makes so wide a gap too narrow, by a few tenths of an eV or, in the widest, by over 2 eV, so levels may lie further from one edge or both than is given, and one just inside the true gap may be missed. The edges' error also passes into the formation energies of charged states, and of those with a shallow or localised carrier."]}, "run_times": {"this_property": ["Our DFT code, r²SCAN single point (7 atoms, 5×5×5 k-mesh): 3 s on 4 vCPUs (AMD EPYC 9R45).", "Our DFT code, HSE06 single point with band energies (7 atoms, 75 k-points, bands at 3 k-points): 15 s on 16 vCPUs (AMD EPYC).", "Our DFT code, r²SCAN single point with band energies (7 atoms, 245 k-points, bands at 4 k-points): 6 s on 4 vCPUs (AMD EPYC).", "Our DFT code, r²SCAN DFPT Γ-point phonons, permittivity and Born charges with their ground state (7 atoms, 5×5×5 k-mesh, further k-points of its own for the field's response): 13 s on 4 vCPUs (AMD EPYC 9R45).", "pydefect, finite-size charge corrections, 58 runs: 2 to 4 s each on 4 vCPUs, summing to 2.1 min.", "Its runs, timed or not, include those on the perfect crystal, and any on an element, but not those behind its hull of competing phases."]}}